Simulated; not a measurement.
{"formula": "SrAu2O4", "space_group": "I4_1/a", "property": "surface energy and band edges", "of": {"face": "(1 2 1)", "termination": "half a plane of Au, with O at 0.64 Å beneath it as cut"}, "method": {"name": "r²SCAN on a slab, with HSE06 for the band edges that are marked so", "program": "dft", "known_error": "In our tests on ten faces, ionisation energies were on average 0.4 eV off in HSE06 and 0.8 in r²SCAN, and up to 1.1 and 1.7 too low (MgO), and seven faces' affinities 0.3 and 0.4 eV off on average, and up to 0.9 and 1.2; the surface energy is untested."}, "notes": ["The band edges given are the crystal's own.", "The surface stress is rough: in our test on one face of a metal, it went from 0.8 to 1.9 N/m with the mesh and the thickness.", "The cut leaves half of one plane on each side, and a face that ends in a whole plane can have very different values.", "The cut breaks 8.2 Sr–O (2.61 to 2.64 Å) and 5.5 Au–O (2.01 Å) bonds per nm², for the two new faces together.", "The slab is bare and stoichiometric. A learned potential (PET-OMat) chose its cut and starting positions, from which r²SCAN relaxed it, with its middle held. A reconstruction may have been missed.", "The remaining notes are on the crystal's structure and ground state.", "In our tests on compounds of Rh, Ir, Pd, Pt or Au with oxygen or a halogen, the gap in r²SCAN was typically 30 to 50% narrower than HSE06's, which may itself be too wide.", "With spin–orbit coupling a gap in r²SCAN is usually too narrow, so it needn't be nearer the real one than the gap without."], "caution": "Some of these results are doubtful; see the notes after them.", "values": {"surface_energy_J_per_m2": 1.33, "ionisation_energy_eV": 5.99, "electron_affinity_eV": 4.04, "ionisation_energy_hse06_eV": 6.85, "electron_affinity_hse06_eV": 3.59, "work_function_eV": 5.56, "gap_at_face_eV": 0.0, "tensile_surface_stress_averaged_over_directions_N_per_m": 0.8, "outer_atoms_move_out_from_slab_middle_A": {"Au": -0.71}}, "structure": {"origin_choice": 2, "cell": {"a": 6.213, "c": 10.188}, "sites": [["Sr", "4a", 0, 0.25, 0.125], ["Au", "8d", 0, 0, 0.5], ["O", "16f", 0.151, 0.4692, 0.3268]], "relaxed_in": "r²SCAN", "starting_structure": "a measured one from the Crystallography Open Database", "slab": {"atoms": 168, "thickness_A": 16.1, "surface_cell": {"a": 11.07, "b": 13.45, "gamma": 99.8}}}, "ground_state": {"method": "r²SCAN", "program": "dft", "energy_above_hull_meV_per_atom": 0, "magnetic_order": "none"}, "notes_on_the_results": {"notes": ["Relaxing moves O atoms by up to 1.3 Å, so the values are of a face that has rearranged, and may no longer end as it was cut.", "The face has states of its own at the Fermi level. Moments or a larger reconstruction could open a gap and lower the energy.", "HSE06 was run on a mesh that is coarse for a slab with no gap, so its band edges are less sure.", "The values leave out spin–orbit coupling, which takes the crystal's gap from 1.95 to 1.84 eV, and can move both band edges.", "Another cut of this face gives 1.33 J/m², as the mean of its two sides."]}, "run_times": {"this_property": ["The learned potential PET-OMat, first guess at the structure, which DFT may not use (14 atoms): 11 s on 4 vCPUs (Intel Xeon).", "The learned potential PET-OMat, screening and relaxations of candidate slabs, 3 runs (at most 128 atoms): from 90 s (1 face) to 8.6 min (12 faces) on 16 vCPUs (AMD EPYC), summing to 12 min.", "r²SCAN single point, 24 runs: from 7 s (28 atoms, 36 k-points) to 7.4 min (168 atoms, 25 k-points, cell with vacuum) on 16 vCPUs (AMD EPYC), summing to 55 min.", "r²SCAN single point, 3 runs (14 atoms): from 10 s to 17 s (both of those: 54 k-points) on 4 vCPUs (AMD EPYC), summing to 39 s.", "r²SCAN relaxation in a fixed cell, 11 runs (cell with vacuum): from 43 s (56 atoms, 6 k-points, 6 steps) to 6.9 min (168 atoms, 12 k-points, 6 steps) on 16 vCPUs (AMD EPYC), summing to 34 min.", "r²SCAN single point with band energies, 3 runs (cell with vacuum): from 3.3 min (140 atoms, 6 k-points, bands at 17 k-points) to 10 min (168 atoms, 25 k-points, bands at 14 k-points) on 16 vCPUs (AMD EPYC), summing to 20 min.", "r²SCAN single point with band energies, 2 runs (14 atoms, bands at 1 k-point): 7 s (32 k-points) and 8 s (4×4×4 k-mesh) on 4 vCPUs (AMD EPYC).", "HSE06 single point with band energies (14 atoms, 4×4×4 k-mesh, bands at 2 k-points): 24 s on 16 vCPUs (AMD EPYC).", "HSE06 single point, 2 runs (cell with vacuum): 39 min (84 atoms, 2 k-points) and 77 min (56 atoms, 6 k-points) on 16 vCPUs (AMD EPYC).", "HSE06 single point (112 atoms, 4 k-points, cell with vacuum): 2.3 h on 32 vCPUs (AMD EPYC).", "HSE06 single point, unfinished (56 atoms, 8 k-points, cell with vacuum): 6.3 h on 16 vCPUs (AMD EPYC).", "Together these used 238 vCPU-hours.", "These runs were for 6 cuts of its faces together."]}}